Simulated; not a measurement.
{"material": "Al0.83Sc0.17N with La on 8.33% of the cation sites, stress-free", "wanted": "its permittivity, stiffness and piezoelectric constants", "series": ["Wurtzites with 4 La on cation sites, in a cell of 48 formula units, stress-free: the host changes", "Al0.83Sc0.17N with 4 X on cation sites, in a cell of 48 formula units, stress-free: the element X changes", "Al0.83Sc0.17N with n La on cation sites, in a cell of 48 formula units, stress-free: the number n changes"], "method": "Plane-wave PAW DFT in our DFT code, at 0 K, in a neutral periodic cell of 48 formula units, Al36Sc8La4N48, with a smooth cutoff centred at 570 eV (510 in HSE06). Structures were searched with the learned potential PET-MAD, and relaxed on the forces of r²SCAN+rVV10. The cations are in one fixed quasi-random arrangement. The cell's a and c are relaxed, and it keeps its hexagonal shape. Values in r²SCAN, PBEsol, LDA and HSE06 are each relaxed again in that functional, on its own lattice. Gaps are between the last filled and the first empty level on four k-points that include Γ, after a search for lower electronic states. Optical permittivities and Born charges are by perturbation theory, on k-points that our DFT code refines. The ions' harmonic response, the stiffness and the Berry phases are by finite differences on the k-point (¼, ¼, ¼), and in HSE06 on those four points.", "definitions": "Permittivities are relative and at fixed strain, stiffnesses are at fixed field, and piezoelectric constants are the proper ones. All are those of one domain, with no part from moving walls, hopping defects or a change of phase. Axis 3 is c, from a cation to the anion that it bonds along c, and the tensors are averaged about it. d33f = e33/C33 and e31f = e31 − e33·C13/C33 are a clamped film's, kt² = e33²/(e33² + ε₀·ε33·C33), and the sound speed is the longitudinal one at open circuit. The effective polar frequency is that at which one vibration with all the Born charges' strength would give the ions' part of the permittivity. The shifts are means along axis 3, for a field or a strain along it, and linearity is tested only there. Coordinations are Hoppe's effective ones.", "known_errors": ["Mean errors of r²SCAN+rVV10 against measurements at room temperature, with marks that were set beforehand: undoped wurtzites' stiffness, 5% on 15 values (mark 10%); undoped wurtzites' piezoelectric constants, 17% on 6 values (mark 20%); undoped wurtzites' static permittivity, 8% on 5 values (mark 15%); AlScN's stiffness, 5% on 14 values (mark 10%) and 8% on 6 changes with doping (mark 50%); AlScN's piezoelectric constants e, 10% on 11 values (mark 20%) and 22% on 2 changes with doping (mark 50%); AlScN's piezoelectric constants d, 13% on 7 values (mark 30%); d33 in wurtzite alloys other than AlScN, 57% on 4 values (mark 30%), which misses; their gain in d33, 37% on 6 changes with doping (mark 50%); AlN alloys' coupling, 36% on 7 values (mark 30%) and 65% on 2 changes with doping (mark 50%), which misses; AlN alloys' sound speed, 6% on 5 values (mark 7%) and 20% on 3 changes with doping (mark 50%); AlN alloys' static permittivity, 19% on 8 values (mark 20%); wurtzites' optical permittivity, 12% on 11 values (mark 10%) and 37% on 5 changes with doping (mark 50%), which misses.", "For AlN and its alloys alone, the sizes were off by these amounts: static permittivity −35 to +15% (9 values); constants e −13 to +24% (14 values); constants d −22 to +28% (9 values); coupling −4 to +94% (7 values); stiffness −16 to +14% (19 values); optical permittivity −6 to −3% (3 values).", "Most alloys' measured values are films' or resonators', and laboratories differ by up to about half, so that error may not all be the method's. Strained films, GaN's piezoelectric constants and hosts other than AlN, GaN and ZnO weren't checked against measurements.", "Against denser k-meshes, in three alloys, the semilocal permittivities, stiffnesses and e33 moved by 0.2% at most, and the shears' e by under 2%.", "In 8 polar cells VASP, along our DFT code's patterns of shifts, differed on average by 12.6% in the ions' part of ε33, 1.2% in e33 and 0.3% in C33.", "In 12 nitride alloys, the standard deviation between two or three quasi-random arrangements was 0 to 8% in e33, 1 to 12% in d33f and 0 to 5% in ε33."], "phases": {"wurtzite": {"static_permittivity_33": {"r²SCAN+rVV10": 13.42, "r²SCAN": 13.44, "PBEsol": 14.35, "LDA": 14.13, "HSE06": 13.17}, "static_permittivity_11": {"r²SCAN+rVV10": 10.32, "r²SCAN": 10.35, "PBEsol": 10.93, "LDA": 10.75, "HSE06": 10.05}, "optical_permittivity_33": {"r²SCAN+rVV10": 5.24, "r²SCAN": 5.22, "PBEsol": 5.76, "LDA": 5.69, "HSE06": 4.99}, "optical_permittivity_11": {"r²SCAN+rVV10": 5.09, "r²SCAN": 5.07, "PBEsol": 5.57, "LDA": 5.52, "HSE06": 4.85}, "e33_C_per_m2": {"r²SCAN+rVV10": 2.05, "r²SCAN": 1.99, "PBEsol": 2.2, "LDA": 2.3, "HSE06": 2.07}, "e31_C_per_m2": {"r²SCAN+rVV10": -0.64, "r²SCAN": -0.62, "PBEsol": -0.68, "LDA": -0.7, "HSE06": -0.64}, "e15_C_per_m2": {"r²SCAN+rVV10": -0.43, "r²SCAN": -0.41, "PBEsol": -0.44, "LDA": -0.46, "HSE06": -0.41}, "d33_pm_per_V": {"r²SCAN+rVV10": 12.3, "r²SCAN": 11.8, "PBEsol": 15.4, "LDA": 15.5, "HSE06": 12.7}, "d31_pm_per_V": {"r²SCAN+rVV10": -4.8, "r²SCAN": -4.6, "PBEsol": -6.0, "LDA": -6.0, "HSE06": -4.9}, "d15_pm_per_V": {"r²SCAN+rVV10": -5.1, "r²SCAN": -4.8, "PBEsol": -5.6, "LDA": -5.7, "HSE06": -4.7}, "d33f_pm_per_V": {"r²SCAN+rVV10": 7.99, "r²SCAN": 7.75, "PBEsol": 9.48, "LDA": 9.49, "HSE06": 8.17}, "e31f_C_per_m2": {"r²SCAN+rVV10": -1.57, "r²SCAN": -1.5, "PBEsol": -1.76, "LDA": -1.85, "HSE06": -1.59}, "thickness_coupling_kt2_percent": {"r²SCAN+rVV10": 12.1, "r²SCAN": 11.5, "PBEsol": 14.1, "LDA": 14.9, "HSE06": 12.7}, "C33_GPa": {"r²SCAN+rVV10": 257, "r²SCAN": 257, "PBEsol": 232, "LDA": 242, "HSE06": 253}, "C11_GPa": {"r²SCAN+rVV10": 286, "r²SCAN": 285, "PBEsol": 269, "LDA": 281, "HSE06": 288}, "C12_GPa": {"r²SCAN+rVV10": 143, "r²SCAN": 140, "PBEsol": 139, "LDA": 147, "HSE06": 141}, "C13_GPa": {"r²SCAN+rVV10": 116, "r²SCAN": 114, "PBEsol": 115, "LDA": 121, "HSE06": 116}, "C44_GPa": {"r²SCAN+rVV10": 85, "r²SCAN": 85, "PBEsol": 79, "LDA": 81, "HSE06": 87}, "sound_speed_along_c_km_per_s": {"r²SCAN+rVV10": 8.79, "r²SCAN": 8.77, "PBEsol": 8.46, "LDA": 8.57, "HSE06": 8.75}, "gap_eV": {"r²SCAN+rVV10": 2.89, "r²SCAN": 2.93, "PBEsol": 2.49, "LDA": 2.46, "HSE06": 3.79}, "lattice_constants_A": {"r²SCAN+rVV10": [3.256, 5.09], "r²SCAN": [3.261, 5.101], "PBEsol": [3.262, 5.079], "LDA": [3.236, 5.034], "HSE06": [3.259, 5.085]}, "what_explains_them_in_r²SCAN+rVV10": {"c_over_a": 1.563, "mean_u": 0.3894, "least_and_most_buckling_of_a_column_A": [0.21, 0.68], "volume_per_cation_site_A3": 23.37, "density_g_per_cm3": 3.788, "by_element": {"Al": {"coordination": 3.9, "bond_A": 1.912, "bader_charge_e": 2.49, "born_charge_11_33_e": [2.62, 2.74], "shift_against_N_pm_per_MV_per_cm": 0.29, "shift_against_N_pm_per_percent_of_strain": 0.93}, "La": {"coordination": 4.0, "bond_A": 2.311, "bader_charge_e": 1.78, "born_charge_11_33_e": [3.71, 3.82], "shift_against_N_pm_per_MV_per_cm": 0.39, "shift_against_N_pm_per_percent_of_strain": 1.7}, "Sc": {"coordination": 3.9, "bond_A": 2.081, "bader_charge_e": 1.88, "born_charge_11_33_e": [3.07, 3.33], "shift_against_N_pm_per_MV_per_cm": 0.55, "shift_against_N_pm_per_percent_of_strain": 2.5}, "N": {"coordination": 3.6, "bond_A": 1.938, "bader_charge_e": -2.33, "born_charge_11_33_e": [-2.79, -2.93]}}, "largest_shear_stress_that_the_held_shape_leaves_GPa": 0.9, "effective_polar_frequency_11_33_per_cm": [566, 475], "ions'_part_of_the_permittivity_33": {"linear": 8.17, "between fields of ±1 MV/cm": 8.16}, "with_the_ions_clamped": {"e33_C_per_m2": -0.57, "C33_GPa": 381}, "ions'_part_of_e33_C_per_m2": {"linear": 2.62, "between strains of ±0.5%": 2.62}}}}, "changes": {"from": "AlN with Sc on 16.7% of the cation sites, stress-free", "the wurtzite phase's static permittivity along c": {"r²SCAN+rVV10": 2.5, "r²SCAN": 2.5, "PBEsol": 2.69, "LDA": 2.72, "HSE06": 2.31, "methods_agree_on_the_sign": "yes"}, "the wurtzite phase's e33, in C/m²": {"r²SCAN+rVV10": 0.06, "r²SCAN": 0.07, "PBEsol": 0.12, "LDA": 0.12, "HSE06": 0.06, "methods_agree_on_the_sign": "yes"}, "the wurtzite phase's d33 with its plane clamped, in pm/V": {"r²SCAN+rVV10": 1.01, "r²SCAN": 1.04, "PBEsol": 1.49, "LDA": 1.39, "HSE06": 1.06, "methods_agree_on_the_sign": "yes"}, "the wurtzite phase's thickness coupling kt², in %": {"r²SCAN+rVV10": -0.5, "r²SCAN": -0.3, "PBEsol": 0.3, "LDA": 0.0, "HSE06": -0.2, "methods_agree_on_the_sign": "no"}, "the wurtzite phase's C33, in GPa": {"r²SCAN+rVV10": -28, "r²SCAN": -30, "PBEsol": -28, "LDA": -27, "HSE06": -30, "methods_agree_on_the_sign": "yes"}}, "r²SCAN+rVV10_structure_of_the_wurtzite_phase": {"cell_A": [[9.769, 0.0, 0.0], [0.0, 11.28, 0.0], [0.0, 0.0, 10.179]], "fractional_positions": {"Al": "0.0054 0.0011 0.9990; 0.1636 0.2430 0.0131; 0.0004 0.1566 0.2525; 0.1654 0.4004 0.2556; 0.9960 0.9950 0.4978; 0.1625 0.2375 0.4941; 0.0015 0.1448 0.7449; 0.0076 0.4968 0.0236; 0.1699 0.7577 0.9916; 0.1690 0.9287 0.2460; 0.9991 0.5015 0.5069; 0.1632 0.7563 0.5136; 0.9988 0.6770 0.7519; 0.1651 0.9195 0.7517; 0.3262 0.0015 0.0016; 0.4904 0.2476 0.9956; 0.3366 0.1700 0.2483; 0.5042 0.4047 0.2664; 0.5036 0.2393 0.4991; 0.3327 0.1493 0.7492; 0.3253 0.4904 0.0234; 0.4970 0.7659 0.9979; 0.5025 0.9270 0.2486; 0.5032 0.7591 0.5027; 0.4979 0.9197 0.7494; 0.8396 0.2405 0.0112; 0.6640 0.1633 0.2522; 0.6705 0.9972 0.5007; 0.8345 0.2352 0.4976; 0.6660 0.1549 0.7447; 0.8331 0.7671 0.9887; 0.8273 0.9298 0.2480; 0.6700 0.5048 0.5025; 0.8349 0.7541 0.5159; 0.6666 0.6880 0.7427; 0.8376 0.9192 0.7480", "La": "0.1782 0.4020 0.7574; 0.0011 0.6879 0.2512; 0.8346 0.4038 0.7515; 0.6508 0.5095 0.9947", "Sc": "0.3314 0.9986 0.4906; 0.4965 0.4101 0.7239; 0.3381 0.6776 0.2343; 0.3317 0.5037 0.4712; 0.3407 0.6733 0.7490; 0.6663 0.0023 0.9904; 0.8356 0.4050 0.2516; 0.6634 0.6820 0.2578", "N": "0.0003 0.9991 0.1885; 0.1647 0.2377 0.1989; 0.9984 0.1567 0.4372; 0.1498 0.4028 0.4486; 0.0012 0.9884 0.6856; 0.1663 0.2079 0.6767; 0.0032 0.1648 0.9387; 0.1646 0.4110 0.9874; 0.0140 0.4886 0.2074; 0.1873 0.7815 0.1698; 0.9992 0.6693 0.4767; 0.1501 0.9104 0.4329; 0.0059 0.5230 0.6905; 0.1594 0.7605 0.7013; 0.9993 0.6672 0.9522; 0.1662 0.9219 0.9386; 0.3356 0.0084 0.1959; 0.5031 0.2488 0.1890; 0.3358 0.1774 0.4326; 0.5168 0.4040 0.4557; 0.3327 0.9906 0.6953; 0.4982 0.2237 0.6847; 0.3262 0.1632 0.9422; 0.4569 0.4015 0.9307; 0.3366 0.4827 0.2184; 0.5025 0.7729 0.1816; 0.3317 0.6912 0.4450; 0.5148 0.9161 0.4355; 0.3437 0.5132 0.6671; 0.5091 0.7665 0.6858; 0.3373 0.6589 0.9647; 0.4807 0.9214 0.9364; 0.6631 0.0071 0.1953; 0.8339 0.2255 0.1962; 0.6668 0.1603 0.4402; 0.8339 0.4106 0.4704; 0.6665 0.9932 0.6960; 0.8360 0.2086 0.6789; 0.6668 0.1845 0.9333; 0.8549 0.4045 0.9908; 0.6551 0.5003 0.2243; 0.8116 0.7806 0.1704; 0.6708 0.6726 0.4613; 0.8327 0.9146 0.4405; 0.6548 0.5260 0.6949; 0.8358 0.7588 0.7000; 0.6636 0.7075 0.9284; 0.8509 0.9249 0.9321"}}, "run_times": ["one phase's search with PET-MAD, and its r²SCAN+rVV10 relaxations in our DFT code, 2 runs (96 atoms): 119 to 250 s each on 8 vCPUs (AMD EPYC).", "r²SCAN+rVV10 relaxations and responses to fields and strains, for 1 phase, in our DFT code (96 atoms): 539 s on 16 vCPUs (AMD EPYC).", "the phases relaxed again in r²SCAN, in our DFT code, with steps from PET-MAD (96 atoms): 38 s on 8 vCPUs (AMD EPYC).", "r²SCAN relaxations and responses to fields and strains, for 1 phase, in our DFT code (96 atoms): 385 s on 16 vCPUs (AMD EPYC).", "the phases relaxed again in PBEsol, in our DFT code, with steps from PET-MAD (96 atoms): 53 s on 8 vCPUs (AMD EPYC).", "PBEsol relaxations and responses to fields and strains, for 1 phase, in our DFT code (96 atoms): 323 s on 16 vCPUs (AMD EPYC).", "the phases relaxed again in LDA, in our DFT code, with steps from PET-MAD (96 atoms): 43 s on 8 vCPUs (AMD EPYC).", "LDA relaxations and responses to fields and strains, for 1 phase, in our DFT code (96 atoms): 239 s on 16 vCPUs (AMD EPYC).", "HSE06 relaxations and responses to fields and strains, for 1 phase, in our DFT code (96 atoms): 142 s on one H200."]}